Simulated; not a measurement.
{"series": "decomposition of an adsorbed fragment, as the reaction changes (crystal: Si₀.₅Ge₀.₅; face: (001)-2×1; cover of the other sites: none; site: the two atoms of one dimer; other atom's group: H; strain: that of growth on Si)", "what_changes": "the reaction", "about": "These values are gathered from the members' own records, and the series may have further members that aren't given here. A pair of members is compared in the methods that have both. The methods disagree on it if two put it in opposite orders, each by more than any stated margin, and it's otherwise too close to tell if one is within that margin. Signs are counted likewise. A percentage is null where the mean size is within the margin. Agreement between methods doesn't show that they're right.", "quantities": [{"quantity": "the barrier from the lowest earlier minimum on the surface to the saddle, in eV"}, {"quantity": "the largest rise on the whole way from the reactants to the products, any desorption included, in eV"}, {"quantity": "the reaction energy, in eV", "methods_and_checks": ["Plane-wave PAW DFT on slabs in the DFT code, with no zero-point terms. A learned potential proposed the structures, r²SCAN+rVV10 converged them, and any other method is a single point on those. This sort of step missed our check against measurements. Against a barrier that we estimated from the measured lifetime of SiH₃ on Si(001) and an assumed prefactor, with zero-point terms added and the lowest of our mechanisms, r²SCAN+rVV10 was 0.34 eV too low (36% of its size). On the same structures the error was 0.34 eV (37%) in HSE06-D3(BJ), 0.53 eV (56%) in rev-vdW-DF2, 0.40 eV (43%) in RPBE. RPBE has no dispersion term, so can put a state that dispersion binds, as it does a large adsorbed molecule, far too high. The methods' agreement is therefore also counted without it."], "members": [{"member": "AsH₂* → AsH* + H*, at the two atoms of one dimer (Si–AsH₂ and Si–H)", "note": "Its own record lists a doubt. In one of its states a bare dimer is flat, and the methods disagree on what that costs.", "r²SCAN+rVV10": -0.7, "HSE06-D3(BJ)": -0.63, "rev-vdW-DF2": -0.59, "RPBE": -0.55}, {"member": "BH₂* → BH* + H*, at the two atoms of one dimer (Si–BH₂ and Si–H)", "note": "Its own record lists a doubt.", "r²SCAN+rVV10": -0.43, "HSE06-D3(BJ)": -0.29, "rev-vdW-DF2": -0.05, "RPBE": -0.07}, {"member": "CH₃* → CH₂* + H*, at the two atoms of one dimer (Si–CH₃ and Si–H)", "note": "Its own record lists a doubt.", "r²SCAN+rVV10": 0.23, "HSE06-D3(BJ)": 0.3, "rev-vdW-DF2": 0.27, "RPBE": 0.48}, {"member": "GeH₃* → GeH₂* + H*, at the two atoms of one dimer (Si–GeH₃ and Si–H)", "note": "Its own record lists a doubt.", "r²SCAN+rVV10": -0.78, "HSE06-D3(BJ)": -0.64, "rev-vdW-DF2": -0.48, "RPBE": -0.42}, {"member": "Ge₂H₅* → GeH₂* + GeH₃*, at the two atoms of one dimer (Si–Ge₂H₅ and Si–H)", "note": "Its own record lists a doubt. In one of its states a bare dimer is flat, and the methods disagree on what that costs.", "r²SCAN+rVV10": -0.68, "HSE06-D3(BJ)": -0.7, "rev-vdW-DF2": -0.54, "RPBE": -0.53}, {"member": "NH₂* → NH* + H*, at the two atoms of one dimer (Si–NH₂ and Si–H)", "note": "Its own record lists a doubt.", "r²SCAN+rVV10": -0.21, "HSE06-D3(BJ)": -0.09, "rev-vdW-DF2": -0.18, "RPBE": 0.02}, {"member": "OH* → O* + H*, at the two atoms of one dimer (Si–OH and Si–H)", "note": "Its own record lists a doubt.", "r²SCAN+rVV10": -0.73, "HSE06-D3(BJ)": -0.57, "rev-vdW-DF2": -0.67, "RPBE": -0.43}, {"member": "PHC(CH₃)₃* → PC(CH₃)₃* + H*, at the two atoms of one dimer (Si–PHC(CH₃)₃ and Si–H)", "note": "Its own record lists a doubt.", "r²SCAN+rVV10": -0.42, "HSE06-D3(BJ)": -0.32, "rev-vdW-DF2": -0.32, "RPBE": -0.58}, {"member": "PH₂* → PH* + H*, at the two atoms of one dimer (Si–PH₂ and Si–H)", "note": "Its own record lists a doubt. In one of its states a bare dimer is flat, and the methods disagree on what that costs.", "r²SCAN+rVV10": -0.44, "HSE06-D3(BJ)": -0.36, "rev-vdW-DF2": -0.34, "RPBE": -0.29}, {"member": "SH* → S* + H*, at the two atoms of one dimer (Si–SH and Si–H)", "note": "Its own record lists a doubt.", "r²SCAN+rVV10": -0.38, "HSE06-D3(BJ)": -0.26, "rev-vdW-DF2": -0.33, "RPBE": -0.28}, {"member": "SbH₂* → SbH* + H*, at the two atoms of one dimer (Si–SbH₂ and Si–H)", "note": "Its own record lists a doubt.", "r²SCAN+rVV10": -1.11, "HSE06-D3(BJ)": -1.05, "rev-vdW-DF2": -0.95, "RPBE": -0.9}, {"member": "SiHCl₂* → SiCl₂* + H*, at the two atoms of one dimer (Si–SiHCl₂ and Si–H)", "note": "Its own record lists a doubt. In one of its states a bare dimer is flat, and the methods disagree on what that costs.", "r²SCAN+rVV10": -0.68, "HSE06-D3(BJ)": -0.6, "rev-vdW-DF2": -0.54, "RPBE": -0.53}, {"member": "SiHCl₂* → SiHCl* + Cl*, at the two atoms of one dimer (Si–SiHCl₂ and Si–H)", "note": "Its own record lists a doubt.", "r²SCAN+rVV10": -0.59, "HSE06-D3(BJ)": -0.46, "rev-vdW-DF2": -0.29, "RPBE": -0.34}, {"member": "SiH₂CH₃* → SiH(CH₃)* + H*, at the two atoms of one dimer (Si–SiH₂CH₃ and Si–H)", "note": "Its own record lists a doubt.", "r²SCAN+rVV10": -0.64, "HSE06-D3(BJ)": -0.56, "rev-vdW-DF2": -0.47, "RPBE": -0.54}, {"member": "SiH₂CH₃* → SiH₂* + CH₃*, at the two atoms of one dimer (Si–SiH₂CH₃ and Si–H)", "note": "Its own record lists a doubt.", "r²SCAN+rVV10": -0.54, "HSE06-D3(BJ)": -0.39, "rev-vdW-DF2": -0.19, "RPBE": -0.21}, {"member": "SiH₃* → SiH₂* + H*, at the two atoms of one dimer (Si–SiH₃ and Si–H)", "note": "Its own record lists a doubt.", "r²SCAN+rVV10": -0.67, "HSE06-D3(BJ)": -0.61, "rev-vdW-DF2": -0.5, "RPBE": -0.45}, {"member": "Si₂H₅* → SiH(SiH₃)* + H*, at the two atoms of one dimer (Si–Si₂H₅ and Si–H)", "note": "Its own record lists a doubt.", "r²SCAN+rVV10": -0.56, "HSE06-D3(BJ)": -0.54, "rev-vdW-DF2": -0.38, "RPBE": -0.4}, {"member": "Si₂H₅* → SiH₂* + SiH₃*, at the two atoms of one dimer (Si–Si₂H₅ and Si–H)", "note": "Its own record lists a doubt.", "r²SCAN+rVV10": -0.81, "HSE06-D3(BJ)": -0.8, "rev-vdW-DF2": -0.64, "RPBE": -0.65}, {"member": "SnH₃* → SnH₂* + H*, at the two atoms of one dimer (Si–SnH₃ and Si–H)", "note": "Its own record lists a doubt.", "r²SCAN+rVV10": -1.13, "HSE06-D3(BJ)": -0.99, "rev-vdW-DF2": -0.78, "RPBE": -0.74}], "agreement": {"margin": 0.03, "all methods but RPBE": {"on_each_member's_sign": {"agree": 19, "disagree": 0}, "on_each_pair's_order": {"agree": 132, "disagree": 15, "too_close_to_tell": 24}}, "all methods": {"on_each_member's_sign": {"agree": 18, "disagree": 0, "too_close_to_tell": 1}, "on_each_pair's_order": {"agree": 120, "disagree": 28, "too_close_to_tell": 23}}, "HSE06-D3(BJ) against r²SCAN+rVV10": {"on_each_member's_sign": {"agree": 19, "disagree": 0}, "on_each_pair's_order": {"agree": 145, "disagree": 3, "too_close_to_tell": 23}, "mean_difference": 0.09, "mean_absolute_difference_as_percent_of_the_mean_size": 14.9, "mean_absolute_difference_in_changes_between_members_as_percent_of_their_mean_size": 17.7}, "rev-vdW-DF2 against r²SCAN+rVV10": {"on_each_member's_sign": {"agree": 19, "disagree": 0}, "on_each_pair's_order": {"agree": 138, "disagree": 11, "too_close_to_tell": 22}, "mean_difference": 0.174, "mean_absolute_difference_as_percent_of_the_mean_size": 28.1, "mean_absolute_difference_in_changes_between_members_as_percent_of_their_mean_size": 38.6}, "RPBE against r²SCAN+rVV10": {"on_each_member's_sign": {"agree": 18, "disagree": 0, "too_close_to_tell": 1}, "on_each_pair's_order": {"agree": 127, "disagree": 19, "too_close_to_tell": 25}, "mean_difference": 0.203, "mean_absolute_difference_as_percent_of_the_mean_size": 35.6, "mean_absolute_difference_in_changes_between_members_as_percent_of_their_mean_size": 41.5}}}]}